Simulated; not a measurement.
{"formula": "LaScO3", "space_group": "Pnma", "property": "relaxed structure and ground state", "method": {"name": "LDA", "program": "dft", "in_general": "The crystal is relaxed with density functional theory in a plane-wave PAW code, using LDA, the local density approximation, with spin. DFT starts from a learned potential's guess (PET-MAD or PET-OMat) where that lies near the starting structure, and from the starting structure too where the guess goes far. A few collinear magnetic orders are tried wherever a moment survives, and the relaxation keeps the starting symmetry unless such an order lowers it. All this is at 0 K, for perfectly ordered crystals, without zero-point energy, spin–orbit coupling, a Hubbard U or long-range dispersion forces.", "caveats": ["Its PAW files were made for PBE, and in tests two programs' LDA formation energies typically differed by 0.01 eV per atom, and by 0.02 in oxides."]}, "structure": {"cell": {"a": 5.71, "b": 7.962, "c": 5.595}, "sites": [["La", "4c", 0.0457, 0.25, 0.4887], ["Sc", "4a", 0, 0, 0], ["O", "4c", 0.4679, 0.25, 0.5984], ["O", "8d", 0.2042, 0.5525, 0.7044]], "relaxed_in": "LDA", "starting_structure": "a measured one from the Crystallography Open Database", "before_relaxation": {"space_group": "Pnma", "cell": {"a": 5.791, "b": 8.095, "c": 5.68}, "sites": [["La", "4c", 0.0428, 0.25, 0.49], ["Sc", "4a", 0, 0, 0], ["O", "4c", 0.4723, 0.25, 0.5968], ["O", "8d", 0.2042, 0.5521, 0.7073]]}}, "values": {"volume_Å3_per_atom": 12.72, "density_g_per_cm3": 6.05, "formation_energy_eV_per_atom": -3.887, "band_gap_eV": 3.9, "least_direct_gap_eV": 3.9, "magnetic_order": "none"}, "measured": ["Measured at an unlisted temperature: a = 5.791 Å, b = 8.095 Å and c = 5.680 Å (Liferovich and Mitchell, Journal of Solid State Chemistry 177, 2188, 2004; COD 1532823). The relaxed volume is 4.5% smaller. In the measured cell, the relaxed fractional coordinates put every atom within 0.03 Å of its measured place."], "notes_on_the_results": {"notes": ["Relaxed LaScO₃: space group Pnma, 20 atoms in the primitive cell, 12.72 Å³ per atom, 6.05 g/cm³", "Neighbours: La has 8 O at 2.35 to 2.84 Å [2 more O at 3.32 to 3.36 Å]. Sc has 6 O (4 at 2.07 and 2 at 2.08 Å) [ScO₆ octahedron]. O1 has 2 Sc at 2.07 Å (147° apart) and 2 La at 2.35 and 2.49 Å. O2 has 2 Sc at 2.07 and 2.08 Å (149° apart) and 3 La (1 at 2.38, 1 at 2.65 and 1 at 2.84 Å). The shortest La–Sc distance is 3.27 Å, La–La 3.91 Å and Sc–Sc 3.98 Å.", "Formation energy: −3.887 eV per atom, from double hcp La (space group P6_3/mmc), hcp Sc (space group P6_3/mmc) and O₂ molecules.", "Magnetism: no moments survive from a start with parallel spins.", "Band gap (LDA): 3.90 eV, direct, at Γ."]}, "run_times": {"this_calculation": ["LDA single point, 2 runs (20 atoms): 13 s (36 k-points, spin-polarised) and 15 s (150 k-points) on 4 vCPUs (AMD EPYC).", "LDA relaxation (20 atoms, 36 k-points, 5 steps): 23 s on 4 vCPUs (AMD EPYC).", "LDA single point with band energies, 3 runs (20 atoms, 36 k-points): from 8 s (bands at 17 k-points) to 17 s (bands at 70 k-points) on 4 vCPUs (AMD EPYC), summing to 34 s.", "Together these used 5.7 vCPU-minutes."]}}